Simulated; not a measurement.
{"formula": "Rb2YbBr4", "space_group": "I4/mmm", "property": "electric field gradients and quadrupole couplings", "method": {"name": "r²SCAN+rVV10", "program": "dft", "known_error": "In our tests on 74 crystals, 83 quadrupole couplings of various elements lay typically 10% from the measured ones, and within 25% four times in five, though small ones can be far off."}, "notes": ["The gradients are for atoms at rest. Vzz is the tensor's principal value of largest size. A coupling is the size of eQVzz/h, for the isotope's tabulated quadrupole moment Q (Stone, IAEA, INDC(NDS)-0833, 2021). A site's number counts its element's sites in the structure's order.", "Spin–orbit coupling is left out, which can move the gradients at and beside Yb. In our tests it moved some heavy elements' by next to nothing, and Bi's in Bi₂Se₃ by over half.", "The remaining notes are on the crystal's structure and ground state.", "r²SCAN binds trivalent Yb too weakly, by about 0.6 eV for each Yb atom beyond its usual error, and divalent YbCl₂ by 0.4, in our tests against measurement.", "r²SCAN puts ytterbium's filled 4f states too high, so the real gap may be much wider than r²SCAN's.", "The ground state's two gaps alone don't show whether spin–orbit coupling has inverted the bands.", "With spin–orbit coupling a gap in r²SCAN+rVV10 is usually too narrow, unless the bands are inverted, so it needn't be nearer the real one than the gap without."], "values": {"sites": {"Rb": {"Vzz_1e21_V_per_m2": -1.83, "asymmetry": 0.0, "isotope": "87Rb", "quadrupole_coupling_size_MHz": 5.92, "highest_NQR_line_MHz": 2.96}, "Yb": {"Vzz_1e21_V_per_m2": null}, "Br1": {"Vzz_1e21_V_per_m2": 5.43, "asymmetry": 0.76, "Vzz_axis": "at right angles to c (towards a neighbouring Yb)", "isotope": "79Br", "quadrupole_coupling_size_MHz": 40.5, "highest_NQR_line_MHz": 22.1}, "Br2": {"Vzz_1e21_V_per_m2": 3.25, "asymmetry": 0.0, "Vzz_axis": "along c (towards a neighbouring Yb)", "isotope": "79Br", "quadrupole_coupling_size_MHz": 24.3, "highest_NQR_line_MHz": 12.1}}}, "structure": {"cell": {"a": 5.573, "c": 17.145}, "sites": [["Rb", "4e", 0, 0, 0.3609], ["Yb", "2a", 0, 0, 0], ["Br", "4c", 0, 0.5, 0], ["Br", "4e", 0, 0, 0.1664]], "relaxed_in": "r²SCAN+rVV10", "starting_structure": "a calculated one from the Alexandria database"}, "ground_state": {"method": "r²SCAN+rVV10", "program": "dft", "energy_above_hull_meV_per_atom": 39, "magnetic_order": "none"}, "notes_on_the_results": {"notes": ["In 10²¹ V/m², Vzz comes out as −3.78 (asymmetry 0.00) at Yb. That isn't given as a value, since the f shell may be partly filled, and this calculation can't be relied on for which of its orbitals are filled.", "By Löwdin's projections, Br1's p orbital along the axis of Vzz holds 1.78 electrons, and the two across it 1.85 each on average; Br2's p orbital along the axis of Vzz holds 1.85 electrons, and the two across it 1.89 each on average. These counts move charge from anions to cations, so they compare only between sites with like neighbours, and to about 0.03 electron. In our tests an imbalance of under 0.2 electron followed the gradient poorly."]}, "run_times": {"this_property": ["r²SCAN+rVV10 single point with electric field gradients (7 atoms, 147 k-points): 24 s on 4 vCPUs (Intel Xeon).", "r²SCAN+rVV10 single point (7 atoms, 147 k-points): 30 s on 4 vCPUs (Intel Xeon).", "Together these used 3.6 vCPU-minutes."]}}